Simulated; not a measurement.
{"formula": "LiLa2SbO6", "space_group": "P2_1/c", "property": "Bader charges", "method": {"name": "r²SCAN, with Bader's analysis of the density", "program": "our DFT code", "known_error": "In our tests on over 100 crystals, our DFT code's and VASP's mean charges of an element differed by 0.01 e in the median, and by about 0.3 e at most, in perchlorates, where our DFT code's match a calculation with all the electrons."}, "notes": ["A Bader charge is not an oxidation state: in a salt it's usually smaller, and in an alloy it also counts how the atoms share the space.", "Our own script averages the atoms' charges, and gives any maximum of the density on a bond between two like atoms of a non-metal or metalloid to those atoms.", "The values leave out spin–orbit coupling.", "The remaining notes are on the crystal's structure and ground state.", "The gap in r²SCAN is typically 20 to 30% too narrow, by our tests."], "values": {"mean_charges_e": {"Li": 0.91, "La": 2.18, "Sb": 3.0, "O": -1.38}, "mean_basin_volumes_Å3": {"Li": 3.1, "La": 18.0, "Sb": 8.6, "O": 13.5}}, "structure": {"cell": {"a": 5.625, "b": 5.734, "c": 9.744, "beta": 125.01}, "sites": [["Li", "2a", 0, 0, 0], ["La", "4e", 0.2383, 0.0452, 0.749], ["Sb", "2d", 0.5, 0, 0.5], ["O", "4e", 0.1725, 0.1969, 0.4549], ["O", "4e", 0.2566, 0.718, 0.4507], ["O", "4e", 0.349, 0.0264, 0.2598]], "relaxed_in": "r²SCAN", "starting_structure": "a measured one from the Crystallography Open Database"}, "ground_state": {"method": "r²SCAN", "program": "our DFT code", "energy_above_hull_meV_per_atom": 0, "magnetic_order": "none"}, "run_times": {"this_property": ["Our DFT code, r²SCAN single point with Bader charges (20 atoms, 150 k-points): 14 s on 16 vCPUs (AMD EPYC)."]}}